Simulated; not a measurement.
{"formula": "CoCu3Be4", "space_group": "P4/mmm", "property": "electric field gradients and quadrupole couplings", "method": {"name": "r²SCAN", "program": "dft", "known_error": "In our tests on 74 crystals, 83 quadrupole couplings of various elements lay typically 10% from the measured ones, and within 25% four times in five, though small ones can be far off."}, "notes": ["The gradients are for atoms at rest. Vzz is the tensor's principal value of largest size. A coupling is the size of eQVzz/h, for the isotope's tabulated quadrupole moment Q (Stone, IAEA, INDC(NDS)-0833, 2021). A site's number counts its element's sites in the structure's order.", "The remaining notes are on the crystal's structure and ground state.", "r²SCAN puts the magnetic metals Cr, Fe and Co too low in energy beside many of their compounds, so one that has been made can seem unstable, most of all where that element is among its competing phases."], "values": {"sites": {"Co": {"Vzz_1e21_V_per_m2": 1.0, "asymmetry": 0.0, "isotope": "59Co", "quadrupole_coupling_size_MHz": 10.2, "highest_NQR_line_MHz": 2.18}, "Cu1": {"Vzz_1e21_V_per_m2": 1.4, "asymmetry": 0.0, "Vzz_axis": "along c", "isotope": "63Cu", "quadrupole_coupling_size_MHz": 7.45, "highest_NQR_line_MHz": 3.72}, "Cu2": {"Vzz_1e21_V_per_m2": -1.79, "asymmetry": 0.0, "Vzz_axis": "along c (towards a neighbouring Co)", "isotope": "63Cu", "quadrupole_coupling_size_MHz": 9.52, "highest_NQR_line_MHz": 4.76}, "Be1": {"Vzz_1e21_V_per_m2": 0.09, "asymmetry": 0.0, "isotope": "9Be", "quadrupole_coupling_size_MHz": 0.11, "highest_NQR_line_MHz": 0.055}, "Be2": {"Vzz_1e21_V_per_m2": -0.03}}}, "structure": {"cell": {"a": 2.628, "c": 10.745}, "sites": [["Co", "1a", 0, 0, 0], ["Cu", "1b", 0, 0, 0.5], ["Cu", "2g", 0, 0, 0.243], ["Be", "2h", 0.5, 0.5, 0.1093], ["Be", "2h", 0.5, 0.5, 0.3751]], "relaxed_in": "r²SCAN", "starting_structure": "a calculated one from the Alexandria database"}, "ground_state": {"method": "r²SCAN", "program": "dft", "energy_above_hull_meV_per_atom": 6, "magnetic_order": "none"}, "notes_on_the_results": {"notes": ["By Löwdin's projections, Cu1's d orbitals hold 9.65 electrons, and dxy + dx²−y² − (dxz + dyz)/2 − dz² is −0.01, with z along the axis of Vzz; Cu2's d orbitals hold 9.65 electrons, and dxy + dx²−y² − (dxz + dyz)/2 − dz² is +0.01, with z along the axis of Vzz. These counts move charge from anions to cations, so they compare only between sites with like neighbours, and to about 0.03 electron. A positive imbalance makes Vzz more positive, but uneven p orbitals, which aren't counted, often outweigh it.", "At Co, Be1 and Be2, a coarser mesh of k-points may change the gradient by up to a quarter, or by 0.04 × 10²¹ V/m² where it is small.", "At Be2 the asymmetry comes out as 0.00, and 9Be's coupling and highest NQR line as 0.035 and 0.017 MHz. Only Vzz is given as a value, and it shows only that the gradient is near zero, since in a metal so small a one may be mostly the k-mesh's noise."]}, "run_times": {"this_property": ["r²SCAN single point with electric field gradients (8 atoms, 5,120 k-points): 15 s on 16 vCPUs (Intel Xeon).", "r²SCAN single point with electric field gradients (8 atoms, 2,592 k-points): 23 s on 4 vCPUs (Intel Xeon).", "r²SCAN single point (8 atoms, 1,176 k-points): 12 s on 4 vCPUs (Intel Xeon).", "Together these used 6.3 vCPU-minutes."]}}